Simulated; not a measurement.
{"formula": "ScGaAl2", "space_group": "P4/mmm", "property": "relaxed structure and formation energy", "method": {"name": "r²SCAN", "program": "dft", "known_error": "On alloys and other crystals with few anions or none in our tests, it missed measured formation enthalpies by 0.05 eV per atom and volumes by 1.5% on average. Its competing phases and elements may have used any of our builds. Put on one zero, their energies agreed within 0.13 meV per atom in nine of ten, but about one magnetic run in fifty ended in another state."}, "notes": ["A learned potential took the relaxation's first steps, and DFT finished it. No distortion of lower symmetry was looked for, except any that an order of spins or orbitals brings, so the crystal may be unstable against one.", "The hull is built from a list of measured and predicted phases of these elements, in the same method. Most of those were relaxed by a learned potential and then loosely by DFT, which in a few left the potential's cell as it was.", "In our tests the cohesive energies of 22 transition metals missed by 0.4 eV per atom on average, and a compound carries its elements' errors in proportion.", "The states at the Fermi level are averaged over about 0.1 eV.", "The formation energy is relative to hcp Sc (ferromagnetic in r²SCAN, unlike the real metal; the moments lower that metal by about 40 meV per Sc atom), α-Ga and fcc Al.", "Our list of phases has no other structure of this formula, so none was compared."], "structure": {"cell": {"a": 4.065, "c": 4.072}, "sites": [["Sc", "1a", 0, 0, 0], ["Ga", "1c", 0.5, 0.5, 0], ["Al", "2e", 0, 0.5, 0.5]], "relaxed_in": "r²SCAN", "before_relaxation": {"source": "a calculated one from the Alexandria database", "space_group": "P4/mmm", "cell": {"a": 4.081, "c": 4.141}, "sites": [["Sc", "1a", 0, 0, 0], ["Ga", "1c", 0.5, 0.5, 0], ["Al", "2e", 0, 0.5, 0.5]]}}, "values": {"formation_energy_eV_per_atom": -0.494, "energy_above_hull_meV_per_atom": 0, "cohesive_energy_eV_per_atom": 4.01, "band_gap_eV": 0.0, "states_at_fermi_level_per_eV_per_atom": 0.3, "unenhanced_sommerfeld_coefficient_mJ_per_K2_per_mol_of_atoms": 0.71, "density_g_per_cm3": 4.16, "volume_Å3_per_atom": 16.82, "magnetic_order": "none", "dimensions_of_bonding": 3, "is_polar": false, "nearest_neighbours_Å": {"Al–Al": 2.87, "Sc–Ga": 2.87}, "neighbours": {"Sc": "4 Ga at 2.87 Å and 8 Al at 2.88 Å [cuboctahedron]", "Ga": "4 Sc at 2.87 Å and 8 Al at 2.88 Å [cuboctahedron]", "Al": "4 Al at 2.87 Å, 4 Sc at 2.88 Å and 4 Ga at 2.88 Å [cuboctahedron]"}, "lowest_mixture_of_other_formulas": [{"formula": "Sc2Ga3Al3", "space_group": "Pmmm", "share_of_atoms": 0.667, "formation_energy_eV_per_atom": -0.502, "structure_is_from": "Alexandria"}, {"formula": "ScAl3", "space_group": "Pm-3m", "share_of_atoms": 0.333, "formation_energy_eV_per_atom": -0.481, "structure_is_from": "the Materials Project"}], "energy_above_that_mixture_meV_per_atom": 0}, "notes_on_the_results": {"notes": ["The relaxed crystal is itself among the listed phases, one from Alexandria.", "No lower state came from starting with parallel or opposed spins."]}, "run_times": {"relaxation_and_ground_state": ["The learned potential PET-MAD, first guess at the structure, which DFT may not use (4 atoms): 17 s on 4 vCPUs (AMD EPYC).", "r²SCAN single point, 8 runs: from 5 s (4 atoms, 432 k-points, light settings) to 8 s (8 atoms, 216 k-points, spin-polarised, light settings) on 4 vCPUs (AMD EPYC), summing to 55 s.", "r²SCAN relaxation (4 atoms, 588 k-points, 5 steps): 8 s on 4 vCPUs (AMD EPYC).", "r²SCAN relaxation (4 atoms, 3,136 k-points, 5 steps): 10 s on 16 vCPUs (AMD EPYC).", "r²SCAN single point with band energies (4 atoms, 640 k-points, bands at 283 k-points): 7 s on 4 vCPUs (AMD EPYC).", "Together these used 8.5 vCPU-minutes."]}}